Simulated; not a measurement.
{"subject": "A step of wet etching: the Ga–N bond of GaCl₂(H₂O)–NH₂, attacked in water by OH⁻, with 3 further water molecules", "context": "The cluster is a free molecule that stands for one site of GaN, with no lattice to hold it. A metal starts with at most four neighbours here, fewer than it has in many solids, and so may react far more easily than its film. Its levels include its uptake of water, which is taken to be fast, so they aren't like for like with a nonmetal's. It can take up only the case's own few waters, which it shares with any second metal, so it may still have too few. The etchant is met in TMAH, KOH and ammonia baths. Clusters and etchants are crossed systematically, so this needn't be a workable etch, and one step's rate isn't a film's etch rate.", "cluster_smiles": "[OH2]->[Ga:1]([Cl])([Cl])[NH2:2]", "etchant_smiles": "[OH-:3]", "numbered_atoms": "1 is the centre, 2 leaves it, and 3 or an atom like it attacks. Protons on N, O, S and halogens are free to move, so the names are of the starting forms.", "total_charge": -1, "method": {"search": "A learned potential (OrbMol-v2), with a correction for the solvent that we fitted to DFT, searched at random for the complexes, intermediates and saddles, with protons passing directly or by way of the other molecules. It kept only paths on which the named etchant breaks the named bond, though a water may bind the centre too, and which leave the cluster's other bonds whole. So an attack by another of the molecules, on another bond or on a capping group may be faster. Most of that search ran on a quicker network that we taught to copy the potential, which then refined the lowest. A second search tried more of the waters on each metal, and other ways of sharing them and their protons, at the minima and saddles of the likelier paths, and a third did so again at those that then seemed to decide the barrier. DFT converged those that seemed clearly lower, and ωB97M-V chose among them. B3LYP-D4 binds each of a metal's ligands about 10 kJ/mol more weakly than ωB97M-V. That, and its liking for H₃O⁺, were then allowed for in choosing those forms, the paths and the side wells. All structures are closed shells, so no path by way of radicals, or of the solid's own electrons and holes, was searched.", "structures_and_vibrations": "B3LYP-D4 in PySCF, in a C-PCM continuum of water with SMD's radii (but at least 2 Å for metals), then converged the lowest candidates, followed each saddle downhill to both its ends by relaxations in short steps, and gave the vibrations, by differences of its forces. Its basis is def2-SVP on H to F, and def2-TZVP on heavier atoms without the main groups' f functions, with diffuse functions on N, chalcogens and halogens. Every structure, vibration and energy here is from DFT or beyond. ", "energies": "Final energies are single points by PySCF, in the def2-TZVPD basis with density fitting, in SMD's continuum of water at 25 °C, with SMD18's radii for Br and I and at least 2 Å for each metal. Elements past Kr have def2's scalar-relativistic core potentials, and there is no other relativity, no spin–orbit coupling and no counterpoise correction. The second continuum is C-PCM, with 1.2 times the van der Waals radii (1.32 Å for H, and at least 2.4 Å for metals) and no surface tensions. The values in a vacuum are on the same structures. There most ions with two or more negative charges don't bind their last electrons, which only the basis holds in. CCSD(T) is a composite estimate of its basis limit in a vacuum, with ωB97M-V's solvation energy added: Hartree–Fock in quadruple zeta, MP2's correlation extrapolated from triple and quadruple zeta (both by PySCF), and Psi4's DLPNO-CCSD(T) less its local MP2 in triple zeta, with its normal cut-offs, but for a tight one on pairs and looser ones on triples. The bases are jun-cc-pV(n+d)Z for H, B to F and Al to Cl, cc-pwCVnZ for the d block, and aug-cc-pwCVnZ less its highest diffuse shell for the heavier p block, with core potentials from Cu on. The d block's outer cores and the heavier p block's d shells are correlated, and other cores are frozen. On 14 small reactions of ours, the local approximation was 0.014 eV (0.6% of their mean size) from canonical CCSD(T) on average, and at most 0.04 eV (3%), and bound every complex a little too weakly.", "charges_and_bond_orders": "Charges, Wiberg's bond orders (both in intrinsic atomic orbitals) and frontier levels are ωB97M-V's in SMD. Atoms are numbered by their lines in that point's own structure, and angles are in degrees.", "free_energies": "A free energy adds to each method's energy the zero-point and thermal terms of a rigid rotor and harmonic oscillator, with Grimme's free-rotor entropy for soft modes, at 1 mol/L. Each state is the lowest arrangement that was found for it, with no symmetry number or entropy of conformers, so values are for one bond. Changes of conformer and of hydrogen bonds, the moves of protons away from an intermediate's centre or within the reactants' and products' complexes, and a metal's uptake of water are all taken to be fast.", "barriers_and_rates": "The barrier is the largest rise in free energy along the path, from the separate reactants, their complex, or any intermediate that is reached before that rise's top. B3LYP-D4, with estimated thermal terms, judges which minima off the path are so reached. But where such a minimum seemed deep enough to raise the barrier, and its way in lay within about 30 kJ/mol of that top, ωB97M-V at 25 °C settles it for all methods. Every method's barrier is along the path that is lowest by ωB97M-V, which needn't be its own lowest. Rates are Eyring's, with no tunnelling or recrossing. The continuum is that of pure water at 25 °C at every temperature, which is a rough stand-in for a hot or concentrated bath, and its own entropy is counted in the energy. Bringing molecules together costs a gas's entropy here, so a barrier from the separate reactants probably grows too fast with temperature, by roughly 15 kJ/mol in 100 K, and these rates give no reliable activation energy."}, "known_errors": "These calculations missed their check against measurements, in every method. On 31 measured rates of molecules in water, ωB97M-V's barriers are 13 kJ/mol (17%) off on average, which is over a hundredfold in rate. It orders 49 of 53 clearly different pairs of molecules' rates rightly, but its differences are about as far off as the measured ones are large. Against 19 etch rates of Si, Ge and their compounds, each taken as one site's barrier, it's 27 kJ/mol (30%) off, and orders only 16 of 21 clear pairs rightly, so it doesn't predict selectivities. Its 22 activation energies are 30 kJ/mol (51%) too low on average. No molecule tested an oxidation, fluoride's attack on Si, or any bond of Si or Ge but Si–O, and nothing tested HfO₂, ZrO₂, a low-k film or any III–V compound but AlN. For metals, ωB97M-V's barriers are 15 kJ/mol (29%) too low on average for eight exchanges on dissolved Al and Ga. Against nine etch rates of metals' oxides they are 44 (54%) too low, and order only 8 of 14 clear pairs rightly. Water's own path also runs in such a bath, so a barrier above water's doesn't mean that this etchant slows the step. In our own tests, three new searches in place of the one, with an earlier and less thorough way of following them up, moved 102 barriers by 4 kJ/mol (6%) on average, 13 of them by over 10, and by at most 26. Converging and vibrating the structures again in a triple-zeta basis on every atom moved 21 smaller cases' barriers by 1.2 kJ/mol (1.4%) on average, and by at most 4. The forces leave out the grid's response. Adding it, on a finer grid, moved 34 structures' free energies by 0.3 kJ/mol on average (0.4% of a typical barrier), and by at most 3.", "separate_reactants": {"about": "The zero of every level is the cluster alone at 1 mol/L, and the etchant together with its waters at 1 mol/L, each in the continuum. The cluster's form has NH₃(Ga) and OH(Ga) in place of the named form's NH₂(Ga) and OH₂(Ga), since none was found that is clearly lower by ωB97M-V. Its metal has taken up no more water there, so the other levels include any that it then binds.", "cluster": {"centre": "Ga2", "centre's_charge": 1.08, "centre's_neighbours": [{"atoms": "Ga2–N1", "group": "NH₃, which leaves", "length_ang": 1.997, "bond_order": 0.48, "charge": -0.78, "hydrogen_bonds_accepted": 0}, {"atoms": "Ga2–O3", "group": "OH", "length_ang": 1.83, "bond_order": 0.7, "charge": -0.93, "hydrogen_bonds_accepted": 0, "angle_from_the_leaving_atom": 104}, {"atoms": "Ga2–Cl4", "group": "Cl", "length_ang": 2.214, "bond_order": 0.81, "charge": -0.44, "hydrogen_bonds_accepted": 0, "angle_from_the_leaving_atom": 106}, {"atoms": "Ga2–Cl5", "group": "Cl", "length_ang": 2.215, "bond_order": 0.81, "charge": -0.44, "hydrogen_bonds_accepted": 0, "angle_from_the_leaving_atom": 106}], "highest_filled_eV": -10.737, "lowest_empty_eV": 0.388}, "etchant_with_its_waters": {"molecules": "OH⁻ + 3 H₂O", "highest_filled_eV": -9.85}}, "mechanism": "hydrolysis, in which the metal's uptake of water isn't counted as a step of its own", "lowest_path_found": [{"point": "the reactants' complex", "molecules": "GaH₅NO₂Cl₂⁻ + 3 H₂O", "free_energy_at_25_C_kJ_per_mol": {"ωB97M-V": -31.3, "PBE0-D3(BJ)": -22.3, "r²SCAN-D4": -29.9, "LC-ωPBE-D3(BJ)": -19.5, "ωB97M-V in C-PCM": -46.9}, "energy_without_thermal_terms_by_ωB97M-V_kJ_per_mol": -103.9, "centre": "Ga2", "centre's_charge": 1.04, "centre's_neighbours": [{"atoms": "Ga2–N5", "group": "NH₃, which leaves", "length_ang": 2.11, "bond_order": 0.38, "charge": -0.77, "hydrogen_bonds_accepted": 0}, {"atoms": "Ga2–O1", "group": "OH", "length_ang": 1.883, "bond_order": 0.6, "charge": -0.89, "hydrogen_bonds_accepted": 1, "angle_from_the_leaving_atom": 87}, {"atoms": "Ga2–Cl3", "group": "Cl", "length_ang": 2.453, "bond_order": 0.57, "charge": -0.59, "hydrogen_bonds_accepted": 0, "angle_from_the_leaving_atom": 174}, {"atoms": "Ga2–Cl4", "group": "Cl", "length_ang": 2.275, "bond_order": 0.74, "charge": -0.49, "hydrogen_bonds_accepted": 0, "angle_from_the_leaving_atom": 91}, {"atoms": "Ga2–O9", "group": "OH", "length_ang": 1.892, "bond_order": 0.57, "charge": -0.86, "hydrogen_bonds_accepted": 2, "angle_from_the_leaving_atom": 87}], "imaginary_modes_counted_as_real_per_cm": ["54i"]}, {"point": "saddle 1", "what": "Between the two ends of its descents, Ga2–N5 breaks.", "unstable_mode_per_cm": "151i", "that_mode_mostly_changes": ["Ga2–N5"], "free_energy_at_25_C_kJ_per_mol": {"ωB97M-V": -5.5, "PBE0-D3(BJ)": 3.0, "r²SCAN-D4": -3.2, "LC-ωPBE-D3(BJ)": 7.5, "ωB97M-V in C-PCM": -20.4}, "energy_without_thermal_terms_by_ωB97M-V_kJ_per_mol": -73.9, "centre": "Ga2", "centre's_charge": 1.03, "centre's_neighbours": [{"atoms": "Ga2–N5", "group": "NH₃, which leaves", "length_ang": 2.884, "bond_order": 0.12, "charge": -0.83, "hydrogen_bonds_accepted": 1}, {"atoms": "Ga2–O1", "group": "OH", "length_ang": 1.86, "bond_order": 0.62, "charge": -0.89, "hydrogen_bonds_accepted": 1, "angle_from_the_leaving_atom": 76}, {"atoms": "Ga2–Cl3", "group": "Cl", "length_ang": 2.286, "bond_order": 0.71, "charge": -0.47, "hydrogen_bonds_accepted": 1, "angle_from_the_leaving_atom": 174}, {"atoms": "Ga2–Cl4", "group": "Cl", "length_ang": 2.238, "bond_order": 0.78, "charge": -0.46, "hydrogen_bonds_accepted": 0, "angle_from_the_leaving_atom": 82}, {"atoms": "Ga2–O9", "group": "OH", "length_ang": 1.854, "bond_order": 0.64, "charge": -0.9, "hydrogen_bonds_accepted": 1, "angle_from_the_leaving_atom": 74}]}, {"point": "the products' complex", "molecules": "GaH₂O₂Cl₂⁻ + NH₃ + 3 H₂O", "free_energy_at_25_C_kJ_per_mol": {"ωB97M-V": -20.7, "PBE0-D3(BJ)": -17.0, "r²SCAN-D4": -22.3, "LC-ωPBE-D3(BJ)": -10.9, "ωB97M-V in C-PCM": -36.6}, "energy_without_thermal_terms_by_ωB97M-V_kJ_per_mol": -86.4, "centre": "Ga2", "centre's_charge": 1.05, "centre's_neighbours": [{"atoms": "Ga2–N5", "group": "NH₃, which leaves", "length_ang": 3.849, "bond_order": 0, "charge": -0.83, "hydrogen_bonds_accepted": 1}, {"atoms": "Ga2–O1", "group": "OH", "length_ang": 1.853, "bond_order": 0.64, "charge": -0.9, "hydrogen_bonds_accepted": 1}, {"atoms": "Ga2–Cl3", "group": "Cl", "length_ang": 2.241, "bond_order": 0.78, "charge": -0.46, "hydrogen_bonds_accepted": 0}, {"atoms": "Ga2–Cl4", "group": "Cl", "length_ang": 2.241, "bond_order": 0.77, "charge": -0.47, "hydrogen_bonds_accepted": 0}, {"atoms": "Ga2–O6", "group": "OH", "length_ang": 1.842, "bond_order": 0.64, "charge": -0.88, "hydrogen_bonds_accepted": 2}]}], "barrier": {"at_25_C_kJ_per_mol": {"ωB97M-V": 25.9, "PBE0-D3(BJ)": 25.3, "r²SCAN-D4": 26.7, "LC-ωPBE-D3(BJ)": 27.0, "ωB97M-V in C-PCM": 26.5}, "range_over_the_methods_kJ_per_mol": 1.7, "that_range_as_percent_of_ωB97M-V's_barrier": 7, "by_ωB97M-V_it_runs": "from the reactants' complex to saddle 1", "its_parts_by_ωB97M-V_kJ_per_mol": {"energy_in_a_vacuum": 23.4, "the_continuum": 6.6, "zero_point_energy": -5.1, "thermal_enthalpy": -0.6, "minus_T_times_entropy": 1.6}, "the_same_rise_by_the_structures'_B3LYP-D4_kJ_per_mol": 27.6}, "rates": [{"celsius": 25, "barrier_by_ωB97M-V_kJ_per_mol": 25.9, "log10_of_the_rate_per_second_with_1_mol_per_L_of_etchant": {"ωB97M-V": 8.3, "PBE0-D3(BJ)": 8.4, "r²SCAN-D4": 8.1, "LC-ωPBE-D3(BJ)": 8.1, "ωB97M-V in C-PCM": 8.2}}, {"celsius": 80, "barrier_by_ωB97M-V_kJ_per_mol": 26.0, "log10_of_the_rate_per_second_with_1_mol_per_L_of_etchant": {"ωB97M-V": 9.0, "PBE0-D3(BJ)": 9.1, "r²SCAN-D4": 8.9, "LC-ωPBE-D3(BJ)": 8.8, "ωB97M-V in C-PCM": 8.9}}], "net_reaction": {"about": "That bond's reaction with the neutral reagent, between separate molecules in the continuum with no explicit water, each at 1 mol/L but for water, which is pure. The form of [NH2][Ga](<-[OH2])([Cl])[Cl] that is used has NH₃(Ga) and OH(Ga) in place of the named form's NH₂(Ga) and OH₂(Ga), since none was found that is clearly lower by ωB97M-V. Against eight measured equilibria, ωB97M-V's net reactions are 28 kJ/mol (109%) too favourable for the four in which HF replaces a borate's OH, and 6 (47%) off on average for the rest.", "smiles": "O + [NH2][Ga](<-[OH2])([Cl])[Cl] >> N + [OH][Ga](<-[OH2])([Cl])[Cl]", "free_energy_at_25_C_kJ_per_mol": {"ωB97M-V": 48.6, "PBE0-D3(BJ)": 53.3, "r²SCAN-D4": 50.2, "LC-ωPBE-D3(BJ)": 55.2, "CCSD(T)": 50.4, "ωB97M-V in C-PCM": 51.3}, "energy_without_thermal_terms_by_ωB97M-V_kJ_per_mol": 62.2}, "starts_in_the_search": 11525, "series": ["GaCl₂(H₂O) bound to an element of group V, in which what changes is the group that leaves", "GaCl₂(H₂O)–NH₂ with each etchant"], "structures_ang": {"the separate cluster": ["N -0.244 0.197 1.296", "Ga 0.060 0.145 -0.677", "O 0.556 -1.590 -0.988", "Cl 1.630 1.647 -1.102", "Cl -1.857 0.738 -1.616", "H -0.501 1.136 1.623", "H -0.998 -0.441 1.576", "H 0.755 -1.748 -1.923", "H 0.599 -0.084 1.810"], "the reactants' complex": ["O -0.228 2.062 -0.800", "Ga -0.787 0.894 0.567", "Cl -3.131 1.437 0.090", "Cl -0.823 1.701 2.694", "N 1.233 0.320 0.771", "O -0.188 -2.407 2.405", "O 0.297 -1.819 -1.816", "O 1.078 0.731 -2.725", "O -1.177 -0.945 0.351", "H -1.003 2.511 -1.171", "H 1.353 -0.376 1.512", "H 1.841 1.112 0.993", "H 1.581 -0.099 -0.096", "H -0.326 -1.862 3.193", "H 0.615 -0.961 -2.173", "H -0.256 -1.557 -1.042", "H 2.020 0.924 -2.603", "H 0.611 1.266 -2.023", "H -0.581 -1.874 1.664", "H -2.128 -1.059 0.208"], "saddle 1": ["O -0.812 0.524 -1.350", "Ga 0.436 -0.855 -1.311", "Cl 2.255 0.040 -2.368", "Cl -0.169 -2.565 -2.624", "N -1.755 -1.857 0.275", "O 1.211 0.956 1.823", "O -1.375 1.645 1.028", "O 2.587 2.440 -0.072", "O 1.162 -1.351 0.320", "H -2.058 1.097 1.443", "H -2.050 -1.499 1.187", "H -0.534 1.218 -1.967", "H -1.892 -2.869 0.295", "H 1.258 0.101 1.325", "H -1.210 1.222 0.140", "H -2.419 -1.488 -0.408", "H 2.110 1.955 0.645", "H 2.551 1.823 -0.824", "H 0.284 1.250 1.668", "H 0.420 -1.787 0.774"], "the products' complex": ["O -2.235 1.261 -0.188", "Ga -1.602 -0.320 0.541", "Cl -2.188 -0.474 2.699", "Cl -2.473 -2.086 -0.528", "N 1.452 -2.372 1.672", "O 0.231 -0.280 0.364", "O 1.129 2.311 0.485", "O -0.482 2.400 -1.950", "O 0.895 -0.063 -2.240", "H -1.186 2.030 -1.361", "H -3.185 1.233 -0.372", "H 2.473 -2.365 1.615", "H 1.145 -3.274 1.299", "H 0.684 -1.040 0.842", "H 0.872 1.359 0.553", "H 0.668 2.585 -0.333", "H 0.032 1.604 -2.205", "H 1.215 -2.374 2.667", "H 0.700 -0.202 -1.273", "H 1.854 0.067 -2.286"]}, "run_times": ["search by a learned potential (OrbMol-v2) plus a model of solvation, 7 runs (9 to 20 atoms): 22 to 1,137 s each on 16 vCPUs (AMD EPYC, Intel Xeon).", "convergence of saddles, with the descents to their ends, by B3LYP-D4 in C-PCM water, in PySCF (20 atoms): 395 s on 8 vCPUs (AMD EPYC).", "relaxation of the lowest candidates by B3LYP-D4 in C-PCM water, in PySCF, 2 runs (20 atoms): 259 to 263 s each on 8 vCPUs (AMD EPYC).", "vibrations by B3LYP-D4 in C-PCM water, in PySCF, 3 runs (20 atoms): 483 to 565 s each on 16 vCPUs (AMD EPYC, Intel Xeon).", "def2-TZVPD single points in PySCF, in four functionals in SMD water, and in ωB97M-V also in C-PCM and a vacuum, 8 runs (3 to 20 atoms): 14 to 684 s each on 4 vCPUs (AMD EPYC, Intel Xeon).", "search by a learned potential (OrbMol-v2) plus a model of solvation, 4 runs (3 to 9 atoms): 10 to 191 s each on 4 vCPUs (AMD EPYC).", "relaxation of the lowest candidates by B3LYP-D4 in C-PCM water, in PySCF, 5 runs (3 to 11 atoms): 17 to 150 s each on 4 vCPUs (AMD EPYC, Intel Xeon).", "vibrations by B3LYP-D4 in C-PCM water, in PySCF, 5 runs (3 to 11 atoms): 7 to 173 s each on 4 vCPUs (AMD EPYC)."]}